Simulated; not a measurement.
{"formula": "KPuSnF6", "space_group": "P3", "property": "magnetic ground state among collinear orders", "method": {"name": "r²SCAN+U (U = 1 eV on Pu)", "program": "dft", "known_error": "Our tests don't give its error for the magnetic order of a compound of Np or Pu, and it can choose the wrong order, or give one to a crystal that really has none."}, "notes": ["The moments are spins alone, and a site's is that within a sphere whose radius is about 0.4 of its atom's shortest bond.", "The values with spin–orbit coupling rest on a further run, with no atom moved and the spins started along c. All the others leave it out. A small change in an actinide's spin doesn't show that the coupling matters little.", "The moments on plutonium are the spins alone, without the orbital moment, which opposes the spin and is usually as large or larger. The real moments on plutonium, and their order, may be quite different, or they may vanish. With five 5f electrons plutonium's real moment is about 1 μB at most, and with six it is zero, so a larger spin here doesn't mean a larger real moment."], "caution": "Some of these results are doubtful; see the notes after them.", "structure": {"cell": {"a": 6.512, "c": 3.78}, "sites": [["K", "1a", 0, 0, 0], ["Pu", "1b", "1/3", "2/3", 0.4292], ["Sn", "1c", "2/3", "1/3", 0.7878], ["F", "3d", 0.1041, 0.6764, 0.9202], ["F", "3d", 0.3729, 0.0666, 0.4512]], "relaxed_in": "r²SCAN+U (U = 1 eV on Pu)", "starting_structure": "a calculated one from the Alexandria database"}, "values": {"magnetic_order": "antiferromagnetic", "kind_of_order_is_decided_in_this_method": true, "net_moment_μB_per_formula_unit": 0.0, "site_moments_μB": {"Pu": [4.5, -4.5]}, "with_spin_orbit": {"sizes_of_spin_moments_μB": {"Pu": 4.35}}, "without_it_on_the_same_k_points": {"sizes_of_spin_moments_μB": {"Pu": 4.5}}, "list_of_orders": [{"order": "the ground state's order (spins opposed in all of the Pu–Pu pairs at 3.78 Å and 2/3 at 6.51 Å)", "energy_meV_per_magnetic_atom": -1.4}, {"order": "spins opposed in all of the Pu–Pu pairs at 3.78 Å and none at 6.51 Å", "energy_meV_per_magnetic_atom": -1.4}, {"order": "parallel spins", "energy_meV_per_magnetic_atom": 0}, {"order": "spins opposed in none of the Pu–Pu pairs at 3.78 Å and 2/3 at 6.51 Å", "energy_meV_per_magnetic_atom": 0.0}]}, "ground_state": {"method": "r²SCAN+U", "program": "dft", "energy_above_hull_meV_per_atom": 62}, "notes_on_the_results": {"notes": ["By their coarse meshes of k-points, the list's energies can be several meV off.", "Spins are opposed in all of the Pu–Pu pairs at 3.78 Å. The spins form alternating (011) layers, 3.1 Å apart.", "This is the lowest state found from four collinear starts. The list's distances and energies, per Pu, are from rougher runs with fewer k-points, on the structure relaxed from parallel spins. With the full k-points, and relaxed only where that promised a gain, this state lies 1.4 meV per Pu below parallel spins. Relaxing this order promised next to no gain, so its structure is the one to which the parallel start relaxed.", "The electrons with a U may settle in several states, and this is the lowest that a search found in this cell."]}}